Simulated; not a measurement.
{"formula": "TiCu2P", "space_group": "I4_1/amd", "property": "relaxed structure and formation energy", "method": {"name": "r²SCAN", "program": "dft", "known_error": "On compounds other than oxides and halides in our tests, it missed measured formation enthalpies by 0.06 eV per atom and volumes by 1.6% on average. Its competing phases and elements may have used any of our builds. Put on one zero, their energies agreed within 0.13 meV per atom in nine of ten, but about one magnetic run in fifty ended in another state."}, "notes": ["A learned potential took the relaxation's first steps, and DFT finished it. No distortion of lower symmetry was looked for, except any that an order of spins or orbitals brings, so the crystal may be unstable against one.", "The hull is built from a list of measured and predicted phases of these elements, in the same method. Most of those were relaxed by a learned potential and then loosely by DFT, which in a few left the potential's cell as it was.", "In our tests the cohesive energies of 22 transition metals missed by 0.4 eV per atom on average, and a compound carries its elements' errors in proportion.", "The states at the Fermi level are averaged over about 0.1 eV.", "A label such as Cu1 counts that element's sites, in the structure's order.", "The formation energy is relative to ω-Ti (lower in r²SCAN than its usual form), fcc Cu and black P (measured enthalpies usually start from red P or else from white P, which lies higher).", "Our list of phases has no other structure of this formula, so none was compared."], "structure": {"origin_choice": 2, "cell": {"a": 3.499, "c": 33.213}, "sites": [["Ti", "8e", 0, 0.25, 0.097], ["Cu", "8e", 0, 0.25, 0.2797], ["Cu", "8e", 0, 0.25, 0.7773], ["P", "8e", 0, 0.25, 0.172]], "relaxed_in": "r²SCAN", "before_relaxation": {"source": "a calculated one from the Materials Project", "space_group": "I4_1/amd", "origin_choice": 2, "cell": {"a": 3.517, "c": 33.493}, "sites": [["Ti", "8e", 0, 0.25, 0.097], ["Cu", "8e", 0, 0.25, 0.28], ["Cu", "8e", 0, 0.25, 0.7776], ["P", "8e", 0, 0.25, 0.1716]]}}, "values": {"formation_energy_eV_per_atom": -0.631, "energy_above_hull_meV_per_atom": 27, "cohesive_energy_eV_per_atom": 4.6, "band_gap_eV": 0.0, "states_at_fermi_level_per_eV_per_atom": 0.5, "unenhanced_sommerfeld_coefficient_mJ_per_K2_per_mol_of_atoms": 1.17, "density_g_per_cm3": 6.73, "volume_Å3_per_atom": 12.71, "magnetic_order": "none", "dimensions_of_bonding": 3, "is_polar": false, "nearest_neighbours_Å": {"Cu–P": 2.37, "Ti–P": 2.49}, "neighbours": {"Ti": "5 P (1 at 2.49 and 4 at 2.55 Å), 4 Cu (2 at 2.84 and 2 at 2.90 Å) and 8 Ti (4 at 3.10 and 4 at 3.50 Å)", "Cu1": "2 P at 2.37 Å, 8 Cu (4 at 2.48, 2 at 2.58 and 2 at 2.64 Å) and 2 Ti at 2.84 Å", "Cu2": "2 P at 2.43 Å, 8 Cu (4 at 2.48, 2 at 2.52 and 2 at 2.58 Å) and 2 Ti at 2.90 Å", "P": "4 Cu (2 at 2.37 and 2 at 2.43 Å) and 5 Ti (1 at 2.49 and 4 at 2.55 Å)"}, "lowest_mixture_of_other_formulas": [{"formula": "TiP", "space_group": "P6_3/mmc", "share_of_atoms": 0.5, "formation_energy_eV_per_atom": -1.314, "structure_is_from": "the Materials Project"}, {"formula": "Cu", "share_of_atoms": 0.5}], "energy_above_that_mixture_meV_per_atom": 27}, "notes_on_the_results": {"notes": ["Through its 5 P, Ti shares edges with 8 Ti, and corners with 4 Ti (Ti–P–Ti 151°). That count leaves out Cu.", "The relaxed crystal is itself among the listed phases, one from the Materials Project, and the Materials Project or the COD lists a sample in its space group.", "No lower state came from starting with parallel or opposed spins."]}, "run_times": {"relaxation_and_ground_state": ["r²SCAN single point, 8 runs (16 atoms): from 11 s (200 k-points, light settings) to 51 s (200 k-points, spin-polarised, light settings) on 4 vCPUs (AMD EPYC), summing to 3.7 min.", "r²SCAN single point, 3 runs (spin-polarised, light settings): from 13 s (16 atoms, 200 k-points) to 59 s (32 atoms, 100 k-points) on 16 vCPUs (AMD EPYC), summing to 1.7 min.", "r²SCAN relaxation, 2 runs (16 atoms, 5 steps): 12 s (256 k-points) and 13 s (400 k-points) on 16 vCPUs (AMD EPYC).", "r²SCAN single point with band energies (16 atoms, 256 k-points, bands at 128 k-points): 14 s on 16 vCPUs (AMD EPYC).", "Together these used 52 vCPU-minutes."]}}